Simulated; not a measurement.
{"formula": "Al4SnSe7", "space_group": "Pc", "property": "point defect", "of": {"defect": "In on Sn's site"}, "method": {"name": "r²SCAN+rVV10 supercell at one k-point, searched from several starting structures in PBEsol, corrected for its size, and set against HSE06's band edges", "program": "VASP 6.6.1, with our DFT code for the band edges and the permittivity, and pydefect 0.10.1 for the correction"}, "notes": ["Charges from +1 to −1 were calculated, in a supercell of 48 atoms whose images lie 10.1 Å apart. There, at one mean-value k-point, away from Γ, VASP relaxed nine defect structures with PBEsol, and then, with r²SCAN+rVV10, the best at each charge that the defect held. A relaxation stops, often at its first step in the second functional, once it is predicted to gain under 4 meV more in the first or 8 meV in the second, and that gain is counted. One that runs out of steps may have up to 50 meV left. The size correction (after Kumagai and Oba) uses a static permittivity of 7.3 to 19.4 by axis.", "The remaining notes are on the crystal's structure and ground state.", "The gap in r²SCAN+rVV10 is typically 20 to 30% too narrow, by our tests."], "caution": "Some of these results are doubtful; see the notes after them.", "structure": {"cell": {"a": 7.597, "b": 6.685, "c": 13.022, "beta": 106.45}, "sites": [["Al", "2a", 0, 0.0598, 0], ["Al", "2a", 0.2489, 0.4235, 0.5067], ["Al", "2a", 0.3708, 0.2467, 0.2404], ["Al", "2a", 0.5041, 0.0722, 0.0025], ["Sn", "2a", 0.8457, 0.3657, 0.1917], ["Se", "2a", 0.0914, 0.0582, 0.1922], ["Se", "2a", 0.2144, 0.2437, 0.9266], ["Se", "2a", 0.3669, 0.4165, 0.693], ["Se", "2a", 0.4807, 0.2654, 0.4364], ["Se", "2a", 0.6058, 0.053, 0.1946], ["Se", "2a", 0.7304, 0.2618, 0.9534], ["Se", "2a", 0.958, 0.2732, 0.4354]], "relaxed_in": "r²SCAN+rVV10", "starting_structure": "a guess, made by putting other elements into another crystal's structure, and relaxing or resizing it with learned potentials"}, "values": {"host_band_gap_eV": 3.21, "stable_charges": [1, 0, -1], "transition_levels": [{"charges": "+1/0", "above_valence_band_eV": 0.98, "below_conduction_band_eV": 2.23}, {"charges": "0/-1", "above_valence_band_eV": 1.15, "below_conduction_band_eV": 2.06}], "formation_energy_with_fermi_level_at_valence_band_top_eV": {"+1": -0.16, "0": 0.83, "-1": 1.97}, "formation_energy_with_fermi_level_in_mid_gap_eV": 0.37, "growth_for_these_energies": {"favours_the_defect": "most", "chemical_potentials_from_elements_at_0_K_eV": {"In": -0.43, "Sn": -0.17}, "in_equilibrium_with": ["solid Al₂Se₃ (structure by analogy)", "solid InSe from the Materials Project"]}, "unpaired_electrons": {"+1": 0, "0": 1, "-1": 0}, "capture_of_a_carrier": {"charge_before": 0, "captures": "electron", "zero_phonon_line_eV": 2.06, "relaxation_energy_eV": 0.83, "mean_phonon_energy_meV": 18, "huang_rhys_factor": 47.1, "classical_barrier_to_nonradiative_capture_eV": 0.46, "emission_peak_if_radiative_eV": 1.23, "emission_width_at_300_K_eV": 0.5}}, "ground_state": {"method": "r²SCAN+rVV10", "program": "our DFT code", "energy_above_hull_meV_per_atom": 0, "magnetic_order": "none"}, "notes_on_the_results": {"notes": ["Aligned by the mean electrostatic potential, HSE06's valence-band top lies 0.26 eV below r²SCAN+rVV10's, and its conduction-band bottom 0.16 eV above r²SCAN+rVV10's, whose gap is 2.79 eV with the supercell's settings. These values leave out spin–orbit coupling, which narrows the ground state's gap by 0.07 eV. Unless it is said below, a deep level stays put while those edges move, so its depth changes by that edge's shift.", "At a charge of −1, it has 4 Se at 3.05 to 3.33 Å, where Sn had 4 Se at 2.78 to 3.11 Å, and lies 0.5 Å off the site. At a charge of 0, with one unpaired electron and 50% of the atoms' spin on one In, it has 4 Se at 2.74 to 3.03 Å, where Sn had 4 Se at 2.78 to 3.11 Å. At a charge of +1, it has 5 Se at 2.62 to 3.15 Å, where Sn had 4 Se at 2.78 to 3.11 Å, and lies 0.7 Å off the site, and one Se atom has moved 0.8 Å towards the defect's site.", "At a charge of 0 the defect can capture an electron from the conduction-band bottom, which frees 2.06 eV. The atoms then move, by 9.7 amu^½ Å in mass-weighted distance, and give 0.83 eV to phonons, so the emission peaks at 1.23 eV. Of that relaxation, 0.15 eV is the correction for the cell's size, mostly for the ions' polarisation beyond it. The motion and its forces are only those within the cell. By the forces that set off that motion, the phonons' mean energy is 18 meV, and so the Huang–Rhys factor is 47. That makes the band 0.28 eV wide at half its height in the cold, and 0.50 eV at 300 K. The two states' parabolas cross 0.46 eV up, which is the classical barrier to capture without light. Any error in HSE06's gap passes into these energies. Stiff modes rule the phonons' mean energy, so the Huang–Rhys factor is a lower bound. The electron is taken from its band's edge, though by this method it first traps itself in this crystal, by 0.16 eV, which would lower the zero-phonon line by as much. In our tests in GaN, this method's emission peaks were 0.15 to 0.9 eV too low.", "With the Fermi level less than 0.16 eV above the valence-band top, or less than 1.24 eV below the conduction-band bottom, its energy is below zero, so it would form until it had pushed the Fermi level back.", "The charge 0 is stable by only 0.08 eV, which is within this method's error, so it may not be stable at all. Only the nearest neighbours are listed, so longer bonds may be left out. HSE06 often makes so wide a gap too narrow, by a few tenths of an eV or, in the widest, by over 2 eV, so levels may lie further from one edge or both than is given, and one just inside the true gap may be missed. The edges' error also passes into the formation energies of charged states, and of those with a shallow or localised carrier."], "on_the_method": {"known_error": "Twenty donors' levels were 0.15 eV from measured ones on average, but the seven deeper than 0.1 eV were 0.4 off and the worst 1.4; formation energies were 0.5 eV off for Schottky and Frenkel pairs, nearly all in halides, and a like calculation of neutral oxygen vacancies was 0.8 eV off."}}, "run_times": {"this_property": ["Our DFT code, r²SCAN single point (24 atoms, 18 k-points): 26 s on 4 vCPUs (AMD EPYC).", "Our DFT code, r²SCAN single point (24 atoms, 72 k-points): 26 s on 16 vCPUs (AMD EPYC).", "Our DFT code, r²SCAN single point with band energies, 5 runs (24 atoms): from 15 s (18 k-points, bands at 8 k-points) to 51 s (18 k-points, bands at 69 k-points) on 16 vCPUs (AMD EPYC), summing to 2.4 min.", "Our DFT code, HSE06 single point with band energies (24 atoms, 18 k-points, bands at 5 k-points): 4.8 min on 32 vCPUs (AMD EPYC).", "Our DFT code, r²SCAN DFPT Γ-point phonons, permittivity and Born charges with their ground state (24 atoms, 18 k-points, further k-points of its own for the field's response): 2.7 min on 16 vCPUs (AMD EPYC).", "Our DFT code, r²SCAN DFPT Γ-point phonons with their ground state (24 atoms, 60 k-points): 3.5 min on 16 vCPUs (AMD EPYC).", "pydefect, finite-size charge corrections, 10 runs: 2 to 3 s each on 4 vCPUs (Intel Xeon), summing to 21 s.", "Its runs, timed or not, include those on the perfect crystal, and any on an element, but not those behind its hull of competing phases."]}}